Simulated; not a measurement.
{"formula": "Ca3Al2Si3O12", "space_group": "Ia-3d", "property": "sound speeds, the Debye temperature, and rough estimates of the thermal conductivity", "method": {"name": "Christoffel's equation for sound, starting from the crystal as relaxed in rVV10", "program": "VASP 6.6.1", "run_in": "rVV10", "by_quantity": ["Debye temperature, longitudinal speed of sound, transverse speed of sound: rVV10, from the elastic constants"], "in_general": "The elastic constants, from strained cells in the ground state's own method, give the speeds and the Debye temperature. Cahill's model gives the conductivity of a glass, and Slack's formula a rough one for the crystal, with no scattering calculated and the anharmonicity guessed from Poisson's ratio. In our test on 51 measured crystals, with r²SCAN's elastic constants, Slack's was typically off by a factor of 2.6, either way. The ground state's own program gives the stresses. Our own scripts fit the elastic constants to them, and apply the published formulas."}, "values": {"longitudinal_sound_speed_of_a_polycrystal_in_km/s": 9.11, "shear_sound_speed_of_a_polycrystal_in_km/s": 5.33, "Debye_mean_of_the_sound_speeds_in_km/s": 5.91, "highest_sound_speed_in_any_direction_in_km/s": 9.24, "lowest_sound_speed_in_any_direction_in_km/s": 5.22, "acoustic_impedance_of_a_polycrystal_in_MRayl": 31.9, "Debye_temperature_from_the_elastic_constants_in_K": 799, "least_lattice_thermal_conductivity_at_300_K_by_Cahill's_model_in_W/(m_K)": 1.56, "lattice_thermal_conductivity_at_300_K_by_Slack's_formula_in_W/(m_K)": 6.9}, "structure": {"cell": {"a": 11.96}, "sites": [["Ca", "24c", 0.125, 0, 0.25], ["Al", "16a", 0, 0, 0], ["Si", "24d", 0.375, 0, 0.25], ["O", "96h", 0.0379, 0.0457, 0.6513]], "relaxed_in": "rVV10", "starting_structure": "a measured one from the Crystallography Open Database"}, "notes_on_the_results": {"notes": ["Sound, from the elastic constants by VASP's rVV10: in a polycrystal 9.11 km/s lengthwise and 5.33 in shear, from a bulk modulus of 158 GPa, a shear modulus of 99.4 GPa and a density of 3.50 g/cm³. Its acoustic impedance is 31.9 MRayl.", "The three waves' speeds in km/s are 9.24, 5.22 and 5.22 along a. Over all directions they range from 5.22 to 9.24.", "Debye temperature: 799 K, from a mean speed of 5.91 km/s, which is over the single crystal's directions and weights the slowest waves most.", "Cahill's model gives 1.56 W/(m K) at 300 K for the conductivity that its lattice would have as a glass, which is roughly the least that it could have.", "Slack's formula gives 6.9 W/(m K) at 300 K, for 80 atoms in the primitive cell and a Grüneisen parameter of 1.45, which is only guessed from Poisson's ratio, 0.24. No scattering of phonons was calculated."]}, "run_times": {"this_calculation": ["The learned potential PET-OMat, finite-difference Hessian to precondition DFT's relaxation, 2 runs (80 atoms): 24 s each on 4 vCPUs (AMD EPYC).", "VASP, rVV10 relaxation in a fixed cell for the elastic constants, 2 runs (80 atoms, 3×3×3 k-mesh, 3 steps): 22 to 25 min each on 32 vCPUs.", "Together these used 25 vCPU-hours."]}}